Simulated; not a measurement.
{"material": "amorphous Al₀.₈Si₀.₂O₀.₃₆N₀.₈₃ on 4H-SiC", "family": "amorphous insulators on GaN and silicon carbide", "design": {"channel": "4H-SiC", "host": "Al", "guest": "Si", "share": 0.2, "nitrogen": 0.7}, "what": "one cell of amorphous Al₀.₈Si₀.₂O₀.₃₆N₀.₈₃", "formula": "Al48N50O21Si12", "method": "Quenched from the melt with the learned potential PET-MAD, which also gave the vibrations, and relaxed with its cell in r²SCAN (our DFT code). The gap with vibrations is from one snapshot, so its difference from the gap at rest is noisy. A gap is at Γ. It passes over one filled level for every 20 anions, and up to as many empty ones that are spread over fewer than ten atoms. Our DFT code is version 0.2.0, and VASP is version 6.6.1, in our patched build r10. PET-MAD gives forces in two ways, as the gradient of its energy and by a quicker direct prediction, which needn't agree with it. This cell was quenched with the gradient, and the glasses in the method's own check against measurements with the direct forces. The optical permittivity is from r²SCAN in VASP.", "check_against_measurements": {"summary": "Barriers for holes were compared with 18 photoemission values from three groups, mostly of simple oxides on GaN. A change of insulator within one group's values was 0.63 eV off, against 1.03 eV for predicting no change, but among the metal oxides alone it was hardly better than predicting no change. Barriers for electrons failed the same check (1.6 eV off, no better than no change), and oxynitrides, the interface's own dipole and the other properties are unchecked.", "properties": {"barrier for holes": {"bar": "missed, with an error in a change of 0.63 eV, where 0.5 was allowed and predicting no change gives 1.03", "least_change_taken_as_resolved": "0.65 eV"}}, "failed": {"barrier for electrons": "an error in a change of 1.63 eV, against a bar of 0.50 and 1.60 for predicting no change"}}, "known_limit": "Against 12 measured cases on GaN and SiC, ten of this method's conduction edges were within about 0.8 eV, as often high as low. MgO's was about 3 eV too low, and that of an oxide of Al and Ti 1.5 eV too high. So a change in the barrier for electrons between insulators was no better than predicting none.", "caveats": ["By our own rule, a cell is partly crystallised if its cations' strongest Bragg peak is over half a perfect crystal's. Glassy ones have 0.15 to 0.4 of it, and some lie between.", "The hybrid's gaps of these glasses can miss those of real films by about 2 eV either way. Silica's is 9.9 eV against a measured 8.9 (Afanas'ev and Stesmans, 2000), and MgO's barriers on GaN are 2.3 eV for holes and 0.1 for electrons, against a measured 1.2 and 2.8 (Supardan and colleagues, 2019)."], "quench_ps": 13.8, "partly_crystallised": false, "density_g_cm3": 2.961, "optical_permittivity_zz": 3.749, "gap_ev": {"r2scan": 3.106, "hse06": 3.926, "dielectric_dependent_pbe0": 4.803, "dielectric_dependent_pbe0_with_vibrations": 4.585}, "cations": {"Al": {"anions_around": 4.125, "median_bond_angstrom": 1.87}, "Si": {"anions_around": 4.0, "median_bond_angstrom": 1.729}}, "largest_force_left_ev_angstrom": 0.03, "structure_from_learned_potential": {"lattice_angstrom": [[11.428, 0.0, 0.0], [0.0, 11.428, 0.0], [0.0, 0.0, 11.428]], "sites_fractional": [["O", 0.9499, 0.9593, 0.8018], ["N", 0.5203, 0.6082, 0.5888], ["N", 0.117, 0.1868, 0.1864], ["Al", 0.9124, 0.6246, 0.5057], ["Al", 0.9519, 0.0443, 0.6585], ["Si", 0.044, 0.0625, 0.2313], ["N", 0.8524, 0.3803, 0.1829], ["N", 0.0752, 0.3472, 0.5627], ["Al", 0.4865, 0.7621, 0.5918], ["N", 0.5443, 0.7261, 0.9076], ["Al", 0.3831, 0.8113, 0.0096], ["Si", 0.3265, 0.507, 0.8913], ["N", 0.5914, 0.0943, 0.6357], ["Al", 0.9103, 0.4939, 0.2819], ["Si", 0.6925, 0.6989, 0.8666], ["O", 0.2816, 0.2456, 0.6926], ["Al", 0.1087, 0.099, 0.4776], ["Al", 0.7457, 0.8159, 0.611], ["O", 0.9473, 0.102, 0.5096], ["Al", 0.9739, 0.3451, 0.685], ["Al", 0.1192, 0.6616, 0.3174], ["Al", 0.1512, 0.1271, 0.0393], ["N", 0.0067, 0.3658, 0.845], ["Al", 0.1314, 0.4239, 0.931], ["N", 0.6831, 0.0887, 0.3622], ["O", 0.5749, 0.9284, 0.2173], ["Al", 0.9724, 0.8185, 0.7279], ["O", 0.8397, 0.4244, 0.6602], ["N", 0.5812, 0.9887, 0.8911], ["N", 0.6601, 0.7108, 0.348], ["N", 0.6894, 0.8031, 0.7599], ["N", 0.0507, 0.7724, 0.222], ["N", 0.0684, 0.4927, 0.3333], ["O", 0.9102, 0.741, 0.405], ["N", 0.6745, 0.1059, 0.1073], ["Si", 0.5222, 0.6216, 0.0195], ["N", 0.0523, 0.7976, 0.9622], ["Al", 0.6445, 0.8887, 0.3564], ["Si", 0.983, 0.2185, 0.8712], ["Al", 0.4397, 0.4226, 0.153], ["Si", 0.3799, 0.1334, 0.4225], ["O", 0.2953, 0.0105, 0.815], ["Al", 0.966, 0.2588, 0.1612], ["Al", 0.6272, 0.1744, 0.4999], ["N", 0.2424, 0.5953, 0.243], ["O", 0.9316, 0.1893, 0.7349], ["N", 0.4588, 0.709, 0.1217], ["N", 0.5683, 0.3249, 0.2055], ["N", 0.4394, 0.4995, 0.9957], ["Al", 0.9143, 0.403, 0.0155], ["N", 0.2689, 0.4679, 0.4946], ["Al", 0.0312, 0.9635, 0.9297], ["Si", 0.1039, 0.475, 0.4872], ["N", 0.7747, 0.7394, 0.9881], ["Al", 0.3008, 0.8617, 0.7396], ["Al", 0.2831, 0.2092, 0.205], ["O", 0.5474, 0.3665, 0.7544], ["O", 0.8728, 0.4909, 0.4328], ["Al", 0.1601, 0.4566, 0.193], ["N", 0.7993, 0.8894, 0.2802], ["N", 0.4649, 0.8814, 0.7054], ["Al", 0.2029, 0.1166, 0.7501], ["O", 0.8814, 0.5534, 0.9992], ["N", 0.1453, 0.7812, 0.4373], ["Al", 0.5681, 0.1666, 0.2528], ["N", 0.0704, 0.9838, 0.0927], ["N", 0.915, 0.6788, 0.7801], ["O", 0.1153, 0.0599, 0.6351], ["Al", 0.54, 0.5238, 0.7244], ["Al", 0.7466, 0.1984, 0.9963], ["O", 0.722, 0.3623, 0.9953], ["N", 0.6832, 0.5478, 0.8126], ["Al", 0.1554, 0.7205, 0.583], ["Al", 0.1665, 0.7197, 0.867], ["N", 0.6439, 0.566, 0.106], ["Si", 0.5655, 0.8613, 0.8176], ["N", 0.9073, 0.2173, 0.0009], ["Al", 0.2958, 0.852, 0.4452], ["Al", 0.3908, 0.3163, 0.787], ["O", 0.7717, 0.2459, 0.5016], ["Al", 0.3215, 0.4897, 0.3375], ["Al", 0.5842, 0.9805, 0.0563], ["Al", 0.3562, 0.5717, 0.5976], ["N", 0.0887, 0.9984, 0.3532], ["O", 0.4523, 0.1854, 0.8538], ["N", 0.4217, 0.9592, 0.0542], ["N", 0.8482, 0.6308, 0.2152], ["Si", 0.5121, 0.9779, 0.5892], ["N", 0.1004, 0.1232, 0.8858], ["N", 0.1373, 0.8008, 0.7233], ["N", 0.0668, 0.3982, 0.0769], ["Al", 0.7795, 0.3982, 0.5134], ["Al", 0.5572, 0.6437, 0.2425], ["N", 0.3895, 0.0003, 0.503], ["Al", 0.6689, 0.3766, 0.8491], ["Al", 0.6464, 0.6039, 0.4826], ["O", 0.2797, 0.3646, 0.8971], ["N", 0.4931, 0.2385, 0.4358], ["Si", 0.8048, 0.7441, 0.3005], ["Al", 0.8403, 0.1415, 0.4068], ["N", 0.2418, 0.1893, 0.4439], ["Al", 0.5434, 0.3822, 0.3658], ["N", 0.4721, 0.5171, 0.2958], ["N", 0.2993, 0.3684, 0.2174], ["N", 0.3777, 0.5084, 0.75], ["O", 0.8876, 0.8925, 0.6118], ["O", 0.3116, 0.7832, 0.8749], ["N", 0.3677, 0.8336, 0.3095], ["N", 0.0568, 0.5935, 0.5636], ["N", 0.6044, 0.8695, 0.5214], ["Al", 0.5868, 0.121, 0.7933], ["Al", 0.3236, 0.7231, 0.2084], ["Al", 0.3859, 0.0698, 0.9392], ["N", 0.3231, 0.7397, 0.5818], ["Al", 0.4178, 0.9541, 0.2209], ["N", 0.7731, 0.6558, 0.5773], ["N", 0.6462, 0.4482, 0.4595], ["Si", 0.7817, 0.6262, 0.0848], ["O", 0.2454, 0.7993, 0.0917], ["O", 0.6978, 0.2161, 0.8476], ["N", 0.1938, 0.5708, 0.9124], ["N", 0.9052, 0.1273, 0.2514], ["O", 0.2993, 0.1569, 0.044], ["Al", 0.8143, 0.5755, 0.7129], ["Al", 0.6944, 0.4029, 0.1455], ["N", 0.402, 0.1098, 0.2683], ["Si", 0.1037, 0.8305, 0.1034], ["Al", 0.7688, 0.036, 0.2241], ["Al", 0.0238, 0.8532, 0.3593], ["Al", 0.2324, 0.3063, 0.5519], ["Al", 0.9245, 0.6968, 0.934]]}, "structure_after_r2scan": {"lattice_angstrom": [[11.554, -0.241, -0.09], [-0.241, 11.409, 0.18], [-0.09, 0.18, 11.359]], "sites_fractional": [["O", 0.9556, 0.9543, 0.7985], ["N", 0.5209, 0.6071, 0.5882], ["N", 0.1123, 0.1859, 0.1881], ["Al", 0.9138, 0.6262, 0.5037], ["Al", 0.9501, 0.0467, 0.6568], ["Si", 0.0349, 0.0603, 0.2328], ["N", 0.8511, 0.3807, 0.1834], ["N", 0.0743, 0.3421, 0.56], ["Al", 0.4895, 0.7597, 0.5989], ["N", 0.5506, 0.7184, 0.9], ["Al", 0.3796, 0.8181, 0.0129], ["Si", 0.3261, 0.5047, 0.891], ["N", 0.5919, 0.0947, 0.6364], ["Al", 0.9094, 0.4975, 0.2798], ["Si", 0.6951, 0.6961, 0.8607], ["O", 0.2798, 0.2464, 0.6948], ["Al", 0.1057, 0.0961, 0.477], ["Al", 0.7485, 0.8159, 0.6058], ["O", 0.9478, 0.1063, 0.5063], ["Al", 0.9732, 0.3458, 0.6813], ["Al", 0.1274, 0.6576, 0.3162], ["Al", 0.1434, 0.1292, 0.0428], ["N", 0.0074, 0.3668, 0.8406], ["Al", 0.1296, 0.4227, 0.9306], ["N", 0.6835, 0.1009, 0.362], ["O", 0.5704, 0.9365, 0.2181], ["Al", 0.9805, 0.8201, 0.7216], ["O", 0.8424, 0.4269, 0.6605], ["N", 0.5969, 0.9837, 0.8925], ["N", 0.6587, 0.706, 0.3487], ["N", 0.689, 0.8026, 0.7523], ["N", 0.0536, 0.7658, 0.2229], ["N", 0.0672, 0.4926, 0.3318], ["O", 0.911, 0.7485, 0.4043], ["N", 0.6699, 0.1151, 0.1082], ["Si", 0.5209, 0.6233, 0.0174], ["N", 0.0589, 0.7965, 0.9619], ["Al", 0.6343, 0.8747, 0.3525], ["Si", 0.9795, 0.2197, 0.8713], ["Al", 0.4367, 0.4203, 0.1538], ["Si", 0.3784, 0.1311, 0.4247], ["O", 0.2874, 0.0126, 0.8187], ["Al", 0.9655, 0.2607, 0.1617], ["Al", 0.6311, 0.1775, 0.4998], ["N", 0.2459, 0.5933, 0.242], ["O", 0.9284, 0.1874, 0.7343], ["N", 0.4614, 0.7114, 0.1173], ["N", 0.5653, 0.3276, 0.2056], ["N", 0.4365, 0.4991, 0.9982], ["Al", 0.9105, 0.4055, 0.0166], ["N", 0.2673, 0.4661, 0.4936], ["Al", 0.031, 0.9623, 0.9299], ["Si", 0.1032, 0.4732, 0.4862], ["N", 0.7806, 0.7395, 0.9798], ["Al", 0.3041, 0.8682, 0.7422], ["Al", 0.2764, 0.2076, 0.2114], ["O", 0.5443, 0.3674, 0.7578], ["O", 0.8704, 0.4947, 0.4299], ["Al", 0.1597, 0.4556, 0.1932], ["N", 0.7846, 0.8908, 0.2751], ["N", 0.4672, 0.881, 0.708], ["Al", 0.1962, 0.1182, 0.7528], ["O", 0.8821, 0.5564, 0.0042], ["N", 0.156, 0.7747, 0.4356], ["Al", 0.5644, 0.1702, 0.2592], ["N", 0.0658, 0.9812, 0.0944], ["N", 0.9225, 0.6785, 0.7772], ["O", 0.1107, 0.0612, 0.6365], ["Al", 0.5401, 0.5239, 0.7268], ["Al", 0.7462, 0.2015, 0.9946], ["O", 0.7243, 0.3653, 0.9928], ["N", 0.6873, 0.5468, 0.809], ["Al", 0.1616, 0.7148, 0.585], ["Al", 0.1684, 0.7189, 0.8673], ["N", 0.6427, 0.5682, 0.104], ["Si", 0.5733, 0.8601, 0.8179], ["N", 0.9047, 0.2201, 0.0005], ["Al", 0.3059, 0.8458, 0.4472], ["Al", 0.3892, 0.3176, 0.7903], ["O", 0.7774, 0.2493, 0.5036], ["Al", 0.3232, 0.4859, 0.3373], ["Al", 0.5826, 0.9885, 0.0551], ["Al", 0.3577, 0.568, 0.5966], ["N", 0.0836, 0.9958, 0.355], ["O", 0.4517, 0.183, 0.8573], ["N", 0.422, 0.9667, 0.0518], ["N", 0.8436, 0.6357, 0.2171], ["Si", 0.5151, 0.9764, 0.588], ["N", 0.0952, 0.1261, 0.8875], ["N", 0.1439, 0.8013, 0.7196], ["N", 0.0633, 0.3989, 0.0773], ["Al", 0.779, 0.4004, 0.5149], ["Al", 0.5613, 0.6385, 0.2386], ["N", 0.3894, 0.9957, 0.5048], ["Al", 0.6713, 0.3772, 0.8447], ["Al", 0.6457, 0.6012, 0.4859], ["O", 0.2755, 0.362, 0.8994], ["N", 0.4956, 0.2342, 0.4335], ["Si", 0.8029, 0.7483, 0.3005], ["Al", 0.8397, 0.1485, 0.4057], ["N", 0.2431, 0.1862, 0.4458], ["Al", 0.5438, 0.3819, 0.3668], ["N", 0.4722, 0.5141, 0.2954], ["N", 0.2951, 0.3674, 0.2194], ["N", 0.3791, 0.5033, 0.7507], ["O", 0.8902, 0.8942, 0.6082], ["O", 0.3141, 0.7851, 0.8778], ["N", 0.3785, 0.8301, 0.3125], ["N", 0.0572, 0.5888, 0.5625], ["N", 0.603, 0.8697, 0.5198], ["Al", 0.5844, 0.1192, 0.7953], ["Al", 0.3321, 0.7214, 0.2111], ["Al", 0.371, 0.0776, 0.9455], ["N", 0.3278, 0.7322, 0.5835], ["Al", 0.4167, 0.958, 0.2212], ["N", 0.776, 0.6562, 0.575], ["N", 0.643, 0.4449, 0.4685], ["Si", 0.7819, 0.6297, 0.0836], ["O", 0.2479, 0.8045, 0.0981], ["O", 0.6958, 0.2198, 0.8451], ["N", 0.1985, 0.5692, 0.9094], ["N", 0.9022, 0.1272, 0.2514], ["O", 0.2911, 0.1573, 0.0483], ["Al", 0.8185, 0.5755, 0.7119], ["Al", 0.6937, 0.4017, 0.1425], ["N", 0.3957, 0.1093, 0.2701], ["Si", 0.1064, 0.83, 0.105], ["Al", 0.7587, 0.0413, 0.2279], ["Al", 0.0366, 0.8448, 0.3596], ["Al", 0.2296, 0.3039, 0.551], ["Al", 0.9267, 0.6977, 0.9314]]}, "run_times": ["r²SCAN and HSE06 on the channel's crystal in our DFT code (8 atoms): 8 s on 16 vCPUs (Intel Xeon).", "melt and quench of the insulator on the channel with PET-MAD, 10 runs (308 atoms): 1,050 to 4,921 s each on 16 vCPUs (AMD EPYC, Intel Xeon).", "r²SCAN relaxation of the stack in our DFT code, 10 runs (404 atoms): 134 to 427 s each on 16 vCPUs (AMD EPYC, Intel Xeon).", "melt, quench and vibrations of the glass with PET-MAD, on its energy's gradient, 6 runs (131 atoms): 5,900 to 5,985 s each on 4 vCPUs (AMD EPYC).", "r²SCAN relaxation of the glass in our DFT code, 6 runs (131 atoms): 82 to 400 s each on 16 vCPUs (AMD EPYC, Intel Xeon).", "levels of the glass in our DFT code, once with HSE06 and twice with dielectric-dependent PBE0, 6 runs (131 atoms): 157 to 368 s each on 16 vCPUs (AMD EPYC, Intel Xeon)."]}